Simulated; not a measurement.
{"formula": "NaAlH3BP2O10", "space_group": "C2/c", "property": "lattice thermal conductivity", "of": {"temperature_K": 300}, "method": {"name": "harmonic phonons by finite displacements in r²SCAN", "program": "Our DFT code for the forces and phonopy 4.13 for the interpolation, with our own scripts for the force constants and sums", "known_error": "In our tests of r²SCAN, 11 of 136 crystals with a measured structure had an imaginary mode, and in 7 crystals whose lowest mode was at 20i to 73i cm⁻¹, VASP's lay within 9 cm⁻¹ of it."}, "notes": ["The remaining notes are on the crystal's structure and ground state.", "The gap in r²SCAN is typically 20 to 30% too narrow, by our tests."], "caution": "Some of these results are doubtful; see the notes after them.", "values": {"conductivity_W_per_m_K": null}, "structure": {"cell": {"a": 10.422, "b": 7.968, "c": 9.006, "beta": 117.13}, "sites": [["Na", "4e", 0, 0.1337, 0.25], ["Al", "4c", 0.25, 0.25, 0], ["H", "4d", 0.25, 0.25, 0.5], ["H", "8f", -0.0029, 0.3177, 0.9327], ["B", "4e", 0, 0.5312, 0.25], ["P", "8f", 0.2248, 0.0663, 0.6807], ["O", "8f", 0.0678, 0.3656, 0.9022], ["O", "8f", 0.1078, 0.42, 0.2424], ["O", "8f", 0.1624, 0.202, 0.543], ["O", "8f", 0.1771, 0.1092, 0.109], ["O", "8f", 0.1781, 0.098, 0.815]], "relaxed_in": "r²SCAN", "starting_structure": "a measured one from the Crystallography Open Database"}, "ground_state": {"method": "r²SCAN", "program": "our DFT code", "energy_above_hull_meV_per_atom": 0, "magnetic_order": "none"}, "notes_on_the_results": {"notes": ["No conductivity was calculated, since the Boltzmann equation needs every phonon to be real.", "There are imaginary modes at 6 of the 6 wavevectors that were calculated. The lowest calculated mode is 549i cm⁻¹ at Γ. It has 61% of its kinetic energy on H, 21% on P and 11% on O. H moves furthest. So the crystal would distort at 0 K, unless zero-point motion prevents it. Heat can make such a structure stable, which harmonic phonons can't show."]}, "run_times": {"this_property": ["Our DFT code, r²SCAN single point, 257 runs: from 8 s (36 atoms, 4×4×4 k-mesh) to 82 s (72 atoms, 32 k-points) on 16 vCPUs, summing to 95 min.", "Our DFT code, r²SCAN DFPT permittivity and Born charges with their ground state (36 atoms, 32 k-points, further k-points of its own for the field's response): 18 s on 16 vCPUs (Intel Xeon).", "phonopy, phonon spectrum and thermal properties from given force constants (36 atoms): 16 s on 4 vCPUs (AMD EPYC).", "phonopy, phonon density of states from given force constants (36 atoms): 8 s on 4 vCPUs (AMD EPYC).", "Together these used 25 vCPU-hours."]}}